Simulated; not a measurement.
{"formula": "RbI", "space_group": "Fm-3m", "property": "the gap and the moments in a hybrid functional", "method": {"name": "a hybrid functional, starting from the crystal as relaxed in r²SCAN+rVV10", "program": "dft", "settings": {"hybrid": "r2SCANh"}, "run_in": "r²SCANh", "as_run": ["The DFT code calculated the crystal as relaxed in r²SCAN+rVV10, with no atom moved, in r²SCANh, which has 10% exact exchange at every range, with the rest of exchange and correlation from r²SCAN."], "in_general": "Bands and any moments are made self-consistent in the hybrid from the ground state's magnetic order, with atoms held and without spin–orbit coupling. The less a crystal screens, the more exact exchange it needs. In our tests against 125 nonmagnetic solids' measured gaps, HSE06 was mostly nearer where PBE0 gave under 5 eV, which averaged 0.5 too wide. PBE0 was nearer above. Beyond 6.5 eV both fell short. The DFT code gives the levels and the moments, and our own scripts find the band edges among them.", "caveats": ["Spin–orbit coupling, which is left out, may narrow this gap. In our tests on 207 iodides, pooled over methods from PBE and r²SCAN to hybrids and G₀W₀, it took 0.2 eV off the gap in the median, and up to 0.5."]}, "notes": ["The DFT code calculated the crystal as relaxed in r²SCAN+rVV10, with no atom moved, in r²SCANh, which has 10% exact exchange at every range, with the rest of exchange and correlation from r²SCAN."], "structure": {"cell": {"a": 7.303}, "sites": [["Rb", "4a", 0, 0, 0], ["I", "4b", 0.5, 0.5, 0.5]], "relaxed_in": "r²SCAN+rVV10", "starting_structure": "a measured one from the Crystallography Open Database"}, "values": {"band_gap_by_r²SCANh_in_eV": 5.09}, "notes_on_the_results": {"notes": ["Band gap (r²SCANh): 5.09 eV, direct, at Γ. Spin–orbit coupling, which is left out, may narrow this gap. In our tests on 207 iodides, pooled over methods from PBE and r²SCAN to hybrids and G₀W₀, it took 0.2 eV off the gap in the median, and up to 0.5. r²SCAN+rVV10's own gap is 4.43 eV, and direct."]}, "run_times": {"this_calculation": ["r²SCANh single point (2 atoms, 4×4×4 k-mesh): 4 s on 16 vCPUs (Intel Xeon)."]}}